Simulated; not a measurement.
{"material": "amorphous SiO₂/largely crystalline HfO₂ with an oxide layer of 75% Nb and 25% Mo", "family": "dipole layers between amorphous silica and largely crystalline hafnia", "design": {"dopant": "Mo", "codopant": "Nb", "share": 75}, "added_cations_1e14_per_cm2": {"Mo": 1.81, "Nb": 5.44}, "method": "Learned potentials made this structure. NEP89 quenched the two films, and PET-MAD relaxed them, and then, with every mass set to 25 u, melted the middle of the stack at 5000 K, held it at 3200 K for 4.5 ps, cooled it to 1400 K in 9 ps and then to 100 K, and relaxed it. r²SCAN at 500 eV (PAW, Γ point, dipole correction) then relaxed it for up to 12 steps, towards 0.12 eV/Å. Atoms tagged 0 stayed where the potentials put them, and those tagged 2 moved as one body. The undoped stacks' and crystalline oxides' values were calculated beforehand in the DFT code, with the same PAW files. A threshold shift is the vacuum step of a blank, which is the same stack with a layer of HfO₂, less this stack's.", "check_against_measurements": "This method missed its check: for six elements, differences between mean shifts were 0.32 V off, where 0.25 was allowed and predicting no change gives 0.44. That supports a large change's direction, and not its size. The other quantities are unchecked. No measured shift was compared for Mo. No measured shift was compared for Nb.", "limits": "There is no silicon channel, gate metal or fixed charge, and the layer was put at the interface by hand. The potentials have no explicit long-range electrostatics. PET-MAD's energies favour large dipoles more than r²SCAN's do, so it probably exaggerates differences between layers. The slab's free faces can set its gap. The melt's height is fixed by an assumed volume for each oxide, which the added thickness mostly repeats.", "note": "This is one small glass. Its step scatters from glass to glass by 0.6 to 1.2 V, depending on the layer, so only the mean of many is a prediction. A state's shares are as the DFT code divides it among the atoms, and another division would give other shares.", "zero_of_the_shifts": "The blank only adds HfO₂ to HfO₂, which should shift nothing, yet its vacuum step lies 0.26 ± 0.05 V from that of the stack with no layer, for an unknown cause. So the zero of these shifts is unsure by about that much, and those from the blank were mostly more negative than the measured ones. This layer's mean shift is negative from the blank and positive from the stack with no layer, so the calculation doesn't show which way it moves a threshold.", "threshold_shift_of_all_cells_V": {"mean": -0.178, "standard_error": 0.065, "cells": 124, "mean_from_the_stack_with_no_layer": 0.084}, "r2SCAN": {"vacuum_step_hafnia_less_silica_eV": -1.21, "slab_gap_eV": 3.036, "highest_filled_state_shares": {"O": 0.95, "Si": 0.0, "Hf": 0.05, "Nb": 0.0, "Mo": 0.0}, "lowest_empty_state_shares": {"O": 0.37, "Si": 0.0, "Hf": 0.08, "Nb": 0.0, "Mo": 0.54}, "threshold_shift_V": 0.462, "largest_force_left_eV_per_angstrom": 0.098, "dopants": {"Mo": {"effective_coordination_number": 3.85, "oxygen_bond_angstrom": 1.772, "share_of_its_oxygens_on_Si": 0.0, "share_of_its_oxygens_on_Hf": 0.62}, "Nb": {"effective_coordination_number": 4.43, "oxygen_bond_angstrom": 1.898, "share_of_its_oxygens_on_Si": 0.35, "share_of_its_oxygens_on_Hf": 0.62}}, "Si_O_Si_bridges": 42, "oxygens_on_one_Si": 12, "O_O_bonds": 0}, "structure_from_the_learned_potentials": {"cell_angstrom": [10.5, 10.5, 30.0], "elements": "O Si Si O Si Si O O O O O O O O Si Si O Si O O Si O Si O O O O O O O O O Si Si Si Si O Si O O O O O O O O O Si Si Si O O Si O Si Si Si O O Si O Si O O O O O O O O Si O O O O Hf O Hf Hf O O Hf O O Hf O O O O O O O O O Hf O O O O Hf Hf O Hf Hf Hf O O Hf O Hf O O Hf Hf Hf O Hf O Hf Hf O Hf O O O O O O O O O O O O Hf O O Hf O O Hf Hf O O Nb O O Nb O O O O O O O O O Mo Nb O O O Mo O O Nb O O Nb Nb O O O", "tags": "00111101010010011110101010000111100000111001111110000100010111100000100121211221211121122222111212121221122221222221121211111112212111122221121211111111111111111111111111111", "positions_angstrom": [[3.792, 8.636, 7.623], [7.759, 6.128, 5.89], [9.832, 1.179, 9.423], [7.186, 0.84, 12.768], [0.159, 8.735, 8.973], [2.179, 9.872, 11.107], [2.529, 9.743, 5.694], [3.89, 5.1, 9.801], [0.84, 8.974, 7.497], [9.779, 7.348, 8.997], [9.82, 1.981, 8.025], [0.315, 0.647, 6.005], [1.205, 8.87, 10.244], [5.934, 2.507, 5.599], [5.158, 8.145, 8.364], [7.375, 1.574, 11.363], [7.615, 3.169, 11.601], [3.174, 1.288, 8.953], [5.109, 2.39, 14.948], [5.305, 6.587, 7.982], [10.177, 3.032, 14.419], [7.894, 6.068, 7.501], [3.402, 3.785, 10.666], [7.062, 10.428, 5.553], [6.578, 3.368, 9.295], [6.581, 5.103, 5.441], [7.075, 1.338, 7.751], [5.059, 8.904, 5.316], [7.426, 7.683, 5.481], [5.054, 8.412, 9.946], [3.232, 8.947, 11.912], [6.113, 1.173, 10.405], [7.433, 4.231, 10.376], [0.003, 4.905, 6.028], [1.467, 10.311, 6.778], [2.9, 5.617, 5.823], [6.392, 8.9, 7.621], [5.436, 4.038, 5.907], [2.177, 3.39, 11.65], [4.641, 6.773, 11.992], [8.62, 1.192, 10.458], [0.161, 3.307, 5.875], [8.515, 2.015, 5.702], [4.608, 3.737, 11.805], [1.491, 0.539, 12.05], [0.508, 1.943, 10.244], [3.065, 2.804, 9.448], [6.971, 0.451, 17.0], [6.065, 1.837, 8.913], [7.073, 1.446, 6.133], [10.377, 5.223, 7.627], [4.625, 1.343, 8.331], [3.629, 8.592, 5.987], [8.755, 4.872, 9.686], [6.535, 8.962, 5.982], [9.963, 1.967, 6.405], [4.356, 5.309, 8.246], [5.463, 0.921, 17.395], [9.2, 5.596, 5.307], [1.113, 2.137, 11.741], [3.133, 0.221, 10.128], [4.679, 8.31, 11.53], [9.811, 10.097, 9.107], [1.372, 5.433, 5.355], [4.016, 4.548, 5.236], [2.956, 5.472, 7.448], [5.168, 4.098, 7.522], [2.117, 0.875, 7.852], [8.731, 2.38, 14.35], [3.246, 7.139, 5.415], [9.157, 5.873, 8.48], [8.035, 1.345, 17.811], [4.155, 7.381, 24.764], [10.433, 7.423, 16.961], [0.657, 10.196, 24.72], [5.741, 10.249, 20.609], [4.201, 9.012, 21.181], [0.657, 3.576, 23.23], [4.157, 8.827, 23.242], [7.146, 0.817, 15.419], [5.909, 4.991, 22.748], [2.482, 4.758, 20.572], [3.968, 6.065, 20.312], [0.195, 2.737, 12.905], [4.156, 3.575, 23.232], [6.749, 4.562, 13.823], [0.683, 2.182, 15.42], [5.908, 10.241, 22.758], [0.656, 4.941, 24.705], [7.654, 10.195, 24.719], [7.659, 4.942, 24.705], [2.407, 4.99, 22.749], [7.683, 4.124, 20.907], [1.845, 6.467, 13.845], [2.438, 9.785, 20.456], [7.654, 2.137, 24.76], [9.104, 6.957, 20.298], [7.654, 7.382, 24.763], [6.261, 1.574, 19.891], [5.905, 6.237, 24.335], [1.519, 7.01, 18.067], [4.154, 2.135, 24.763], [0.657, 8.829, 23.245], [7.071, 3.02, 15.078], [9.262, 8.787, 16.094], [2.407, 2.461, 22.947], [9.407, 7.714, 22.953], [7.656, 8.828, 23.243], [9.405, 10.241, 22.763], [5.641, 5.072, 20.554], [5.905, 7.714, 22.952], [2.406, 10.242, 22.76], [9.406, 6.236, 24.335], [9.405, 0.994, 24.344], [2.406, 6.237, 24.335], [0.648, 8.881, 21.171], [9.657, 5.026, 20.581], [0.656, 2.138, 24.759], [7.64, 2.994, 19.0], [5.906, 0.99, 24.341], [9.086, 1.89, 19.997], [9.312, 5.288, 16.835], [2.758, 3.643, 18.879], [1.124, 0.648, 19.664], [0.664, 3.828, 21.137], [0.128, 2.502, 17.861], [3.876, 0.7, 20.001], [9.405, 2.462, 22.949], [4.16, 10.193, 24.716], [2.494, 10.068, 16.378], [4.157, 4.941, 24.705], [1.042, 6.004, 19.804], [5.272, 7.326, 16.975], [2.707, 1.048, 14.373], [1.715, 3.342, 17.091], [9.407, 4.99, 22.747], [5.904, 2.462, 22.948], [7.655, 3.576, 23.23], [2.407, 7.716, 22.952], [4.232, 3.59, 21.066], [4.421, 2.259, 18.913], [2.406, 0.992, 24.342], [6.595, 6.45, 19.265], [0.656, 7.382, 24.764], [5.516, 5.188, 12.586], [4.581, 5.807, 14.314], [9.976, 4.513, 15.074], [4.085, 0.993, 15.584], [3.306, 2.012, 17.112], [0.805, 5.099, 17.344], [5.984, 9.066, 19.007], [8.048, 6.97, 16.866], [2.821, 6.792, 16.541], [7.558, 9.188, 21.159], [2.544, 4.172, 15.372], [7.948, 8.771, 14.454], [5.848, 9.012, 12.414], [6.567, 7.673, 17.96], [1.152, 0.174, 15.379], [10.205, 10.478, 16.803], [9.384, 9.51, 19.011], [5.034, 9.916, 14.922], [2.928, 5.872, 14.992], [7.705, 3.875, 16.74], [9.041, 4.566, 18.74], [9.324, 8.723, 20.626], [7.454, 9.388, 17.037], [0.183, 9.282, 14.644], [6.63, 9.901, 13.901], [10.081, 0.979, 18.742], [6.687, 5.484, 11.08], [5.752, 3.86, 18.885], [2.253, 8.573, 18.957]]}, "structure_after_r2SCAN": {"cell_angstrom": [10.5, 10.5, 30.0], "elements": "O Si Si O Si Si O O O O O O O O Si Si O Si O O Si O Si O O O O O O O O O Si Si Si Si O Si O O O O O O O O O Si Si Si O O Si O Si Si Si O O Si O Si O O O O O O O O Si O O O O Hf O Hf Hf O O Hf O O Hf O O O O O O O O O Hf O O O O Hf Hf O Hf Hf Hf O O Hf O Hf O O Hf Hf Hf O Hf O Hf Hf O Hf O O O O O O O O O O O O Hf O O Hf O O Hf Hf O O Nb O O Nb O O O O O O O O O Mo Nb O O O Mo O O Nb O O Nb Nb O O O", "tags": "00111101010010011110101010000111100000111001111110000100010111100000100121211221211121122222111212121221122221222221121211111112212111122221121211111111111111111111111111111", "positions_angstrom": [[3.792, 8.636, 7.623], [7.759, 6.128, 5.89], [9.785, 1.164, 9.427], [7.053, 0.795, 12.786], [0.146, 8.732, 8.961], [2.192, 9.844, 11.081], [2.529, 9.743, 5.694], [3.868, 5.064, 9.794], [0.84, 8.974, 7.497], [9.77, 7.348, 8.991], [9.82, 1.981, 8.025], [0.315, 0.647, 6.005], [1.186, 8.87, 10.231], [5.934, 2.507, 5.599], [5.158, 8.145, 8.364], [7.344, 1.518, 11.381], [7.635, 3.112, 11.59], [3.181, 1.254, 8.953], [4.96, 2.106, 14.918], [5.305, 6.587, 7.982], [10.058, 2.779, 14.461], [7.894, 6.068, 7.501], [3.346, 3.761, 10.656], [7.062, 10.428, 5.553], [6.579, 3.36, 9.297], [6.581, 5.103, 5.441], [7.075, 1.338, 7.751], [5.059, 8.904, 5.316], [7.426, 7.683, 5.481], [5.031, 8.337, 9.953], [3.21, 8.886, 11.891], [6.095, 1.157, 10.394], [7.43, 4.207, 10.396], [0.003, 4.905, 6.028], [1.467, 10.311, 6.778], [2.9, 5.617, 5.823], [6.392, 8.9, 7.621], [5.436, 4.038, 5.907], [2.095, 3.414, 11.631], [4.591, 6.696, 12.057], [8.596, 1.08, 10.501], [0.161, 3.307, 5.875], [8.515, 2.015, 5.702], [4.557, 3.633, 11.775], [1.528, 0.533, 11.998], [0.433, 1.944, 10.268], [3.016, 2.757, 9.461], [6.782, 0.154, 17.027], [6.064, 1.835, 8.914], [7.073, 1.446, 6.133], [10.377, 5.223, 7.627], [4.625, 1.343, 8.331], [3.629, 8.592, 5.987], [8.733, 4.89, 9.7], [6.535, 8.962, 5.982], [9.963, 1.967, 6.405], [4.356, 5.309, 8.246], [5.259, 0.596, 17.395], [9.2, 5.596, 5.307], [1.078, 2.117, 11.749], [3.169, 0.154, 10.094], [4.648, 8.215, 11.533], [9.796, 10.093, 9.066], [1.372, 5.433, 5.355], [4.016, 4.548, 5.236], [2.956, 5.472, 7.448], [5.168, 4.098, 7.522], [2.117, 0.875, 7.852], [8.606, 2.163, 14.275], [3.246, 7.139, 5.415], [9.157, 5.873, 8.48], [7.816, 1.015, 17.906], [3.86, 7.015, 24.826], [10.206, 7.079, 17.073], [0.362, 9.829, 24.781], [5.46, 9.873, 20.655], [3.927, 8.648, 21.236], [0.362, 3.209, 23.291], [3.862, 8.461, 23.304], [7.049, 0.603, 15.478], [5.614, 4.624, 22.809], [2.187, 4.363, 20.639], [3.662, 5.685, 20.353], [0.193, 2.633, 12.976], [3.861, 3.208, 23.293], [6.632, 4.402, 13.848], [0.479, 1.846, 15.472], [5.614, 9.874, 22.819], [0.361, 4.575, 24.766], [7.359, 9.828, 24.78], [7.364, 4.576, 24.766], [2.112, 4.623, 22.81], [7.39, 3.77, 20.975], [1.594, 6.177, 13.89], [2.165, 9.425, 20.521], [7.359, 1.771, 24.822], [8.815, 6.605, 20.343], [7.359, 7.016, 24.824], [5.991, 1.211, 19.953], [5.611, 5.871, 24.396], [1.296, 6.641, 18.146], [3.86, 1.769, 24.824], [0.362, 8.463, 23.306], [6.931, 2.765, 15.025], [9.069, 8.468, 16.164], [2.112, 2.094, 23.009], [9.112, 7.348, 23.014], [7.361, 8.462, 23.305], [9.11, 9.875, 22.824], [5.345, 4.724, 20.603], [5.611, 7.348, 23.013], [2.111, 9.875, 22.822], [9.111, 5.87, 24.396], [9.11, 0.627, 24.405], [2.111, 5.87, 24.396], [0.366, 8.525, 21.236], [9.38, 4.68, 20.644], [0.361, 1.771, 24.821], [7.359, 2.632, 19.102], [5.611, 0.624, 24.403], [8.851, 1.584, 20.081], [9.085, 4.958, 16.926], [2.486, 3.251, 18.946], [0.871, 0.3, 19.745], [0.371, 3.463, 21.203], [-0.089, 2.151, 17.911], [3.613, 0.316, 20.015], [9.11, 2.096, 23.01], [3.865, 9.827, 24.778], [2.347, 9.786, 16.513], [3.862, 4.574, 24.766], [0.765, 5.641, 19.888], [5.049, 7.028, 16.958], [2.5, 0.687, 14.442], [1.479, 3.015, 17.131], [9.112, 4.623, 22.808], [5.61, 2.095, 23.01], [7.36, 3.21, 23.292], [2.112, 7.349, 23.014], [3.955, 3.226, 21.128], [4.159, 1.904, 18.96], [2.111, 0.626, 24.404], [6.271, 6.105, 19.272], [0.361, 7.015, 24.825], [5.44, 5.07, 12.608], [4.317, 5.478, 14.279], [9.822, 4.224, 15.18], [3.929, 0.735, 15.594], [3.14, 1.765, 17.106], [0.569, 4.742, 17.461], [5.745, 8.748, 19.022], [7.819, 6.656, 16.927], [2.582, 6.428, 16.59], [7.255, 8.804, 21.225], [2.27, 3.863, 15.388], [7.842, 8.614, 14.455], [5.837, 8.913, 12.381], [6.322, 7.348, 17.983], [0.986, -0.165, 15.51], [9.996, 10.137, 16.894], [9.097, 9.201, 19.11], [4.956, 9.712, 14.888], [2.684, 5.553, 15.012], [7.494, 3.562, 16.716], [8.766, 4.204, 18.806], [9.039, 8.369, 20.702], [7.237, 9.084, 17.048], [0.072, 8.911, 14.782], [6.562, 9.779, 13.895], [9.832, 0.656, 18.825], [6.633, 5.409, 11.126], [5.482, 3.508, 18.941], [1.992, 8.219, 19.023]]}, "run_times": ["melt and quench of 2 cells with the learned potential PET-MAD, 64 runs (173 atoms): 2,499 to 8,274 s each on 4 vCPUs (AMD EPYC, Intel Xeon).", "r²SCAN relaxation, 127 runs (173 atoms): 129 to 1,338 s each on 16 vCPUs (AMD EPYC, Intel Xeon).", "HSE06 single point, 4 runs (173 atoms): 445 to 1,099 s each on 16 vCPUs (AMD EPYC, Intel Xeon)."]}